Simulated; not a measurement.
{"formula": "Na2DyWO4(PO4)", "space_group": "Ibca", "property": "elastic stiffness", "method": {"name": "r²SCAN, from the stresses under small strains with the atoms relaxed, at 0 K", "program": "our DFT code", "known_error": "In our tests of r²SCAN on semiconductors and insulators without moments, the bulk modulus was typically 6% from the measured one (167 crystals), and the shear modulus 4%, mostly too high (57)."}, "notes": ["The values leave out spin–orbit coupling.", "The remaining notes are on the crystal's structure and ground state.", "Dy is calculated as trivalent, with its 4f electrons held in the core, so their moment and levels are left out. Its PAW file is pslibrary's, regenerated with an added f projector that was set by agreement with VASP.", "The gap in r²SCAN is usually too narrow, but the 4f levels that are left out, above all Pr's and Tb's, can really lie inside a wide gap, and make the real one narrower still.", "The ground state's values with spin–orbit coupling are our DFT code's without it, plus the changes that VASP finds in r²SCAN, since our DFT code can't add it with our PAW files that hold 4f electrons in the core."], "caution": "Some of these results are doubtful; see the notes after them.", "values": {"bulk_modulus_GPa": null, "shear_modulus_GPa": null, "young_modulus_GPa": null, "poisson_ratio": null, "elastically_stable": null, "elastic_constants_GPa": null, "density_g_per_cm3": 4.9}, "structure": {"cell": {"a": 6.885, "b": 12.09, "c": 17.962}, "sites": [["Na", "16f", 0.0068, 0.0512, 0.1544], ["Dy", "8d", 0.25, 0.3212, 0], ["W", "8e", 0, 0.25, 0.3215], ["P", "8d", 0.25, 0.0684, 0], ["O", "16f", 0.0393, 0.1295, 0.7677], ["O", "16f", 0.0749, 0.1476, 0.0071], ["O", "16f", 0.21, 0.227, 0.3784], ["O", "16f", 0.2393, 0.0074, 0.5684]], "relaxed_in": "r²SCAN", "starting_structure": "a calculated one from the Materials Project"}, "ground_state": {"method": "r²SCAN", "program": "our DFT code", "energy_above_hull_meV_per_atom": 24, "magnetic_order_without_4f_moments": "none"}, "notes_on_the_results": {"notes": ["A strain of about 1% moves atoms by up to 0.30 Å, too far for the stresses to be taken as linear in it, so there are no reliable elastic constants. The crystal is very soft along that motion, or unstable. Atoms of the site Na move furthest, one of them roughly along b, under the strain ε₂ = +1%, ε₅ = −1.5% (x along a and y in the plane of a and b).", "A linear fit to the stresses all the same gives, in GPa, C₁₁ = 135, C₁₂ = 40.6, C₁₃ = 35.6, C₂₂ = 141, C₂₃ = 38.4, C₃₃ = 99.9, C₄₄ = 23.9, C₅₅ = 3.2, C₆₆ = 24.7 (atoms relaxed under strains of about 1%, x along a and y in the plane of a and b). Hill's mean of those gives a bulk modulus of 66.3 GPa and a shear modulus of 19.5 GPa. These numbers may be far off, and don't count as results."]}, "run_times": {"this_property": ["Our DFT code, r²SCAN relaxation in a fixed cell for the elastic constants, 6 runs (52 atoms, 45 k-points): from 58 s (6 steps) to 2.8 min (11 steps) on 16 vCPUs, summing to 9.3 min."]}}